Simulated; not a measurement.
{"material": "amorphous Sr₀.₇Hf₀.₃O₁.₃ on monolayer MoS₂", "family": "amorphous insulators on monolayer channels", "design": {"channel": "MoS2", "host": "Sr", "guest": "Hf", "share": 0.3, "nitrogen": 0}, "what": "one periodic stack of amorphous Sr₀.₇Hf₀.₃O₁.₃ and monolayer MoS₂, with two interfaces", "formula": "Hf14Mo12Sr33H8O65S24", "method": "A stack is periodic, with one perfect trigonal prismatic sheet of 12 formula units between the two faces of a film of the insulator. The film was melted and quenched alone by the learned potential PET-MAD, with every mass set to 25 u, and four hydrogens on each face, which extra anions balance (two H₂O in an oxide). Restraints kept it within 21 Å, the anions apart, and each hydrogen on an anion near its face. That potential, with D3's dispersion, laid the sheet on the film and set the stack's height. Then r²SCAN+rVV10 relaxed its atoms for up to about eight steps at Γ, and r²SCAN at one other k-point lined up the sheet and the film's middle by the potentials at their atoms. The insulator's edges are medians over 6 cells of the glass alone, which PET-MAD quenched and r²SCAN relaxed. They are from PBE0 with 1/ε∞ of exact exchange, in one snapshot of PET-MAD's zero-point and 300 K vibrations. The sheet is cut from the 2H crystal, as r²SCAN+rVV10 relaxes that. Its edges are the free sheet's in HSE06, each moved as spin–orbit coupling moves r²SCAN's. The code is our DFT code, but for the crystal, the spin–orbit shifts and the glass's ε∞, which are VASP's.", "check_against_measurements": {"summary": "This method failed its check, against 20 barriers for holes by photoemission on MoS₂ and WS₂ of one or more layers. A change of insulator was 1.31 eV off (root mean square), where 0.5 was allowed and predicting no change gives 1.28. The values were 1.0 eV off, and the worst, one each of TiO₂ and ZnO, 2.5 eV. Three changes of channel on silica were 0.95 eV off, against 0.57. Six conduction edges by internal photoemission were from 0.4 eV too low to 1.4 eV too high. These figures are from before hydrogen was tethered to the anions in the melt. The channel's gap, which the barrier for electrons subtracts, is unchecked, as are the density, the permittivity and the bonds.", "properties": {}}, "caveats": ["The barriers rest on the dipoles of the film's faces, which the potential and the assumed amount of hydrogen set, and the standard errors leave that out. The potential feels no long-range field, and nothing keeps a film unpolarised. So a stack's barriers are for the film's middle, between faces whose own can differ by 2 eV. An insulator that is grown on a sheet may meet it quite differently, and its screening of the sheet's gap isn't included.", "A stack has a gap if r²SCAN gives it over 0.3 eV at its one k-point. The others are averaged in, and the mean is unsound if they are the majority.", "By our own rule, a cell is partly crystallised if its cations' strongest Bragg peak is over half a perfect crystal's. Glassy ones have 0.15 to 0.4 of it, and some lie between.", "The hybrid's gaps of these glasses can miss those of real films by about 2 eV either way. Silica's is 9.9 eV against a measured 8.9 (Afanas'ev and Stesmans, 2000).", "The quick quench leaves defects in some films, such as molecules of water, or silicon with under four anions."], "this_stack": {"electron_barrier_ev": 3.17, "hole_barrier_ev": 0.064, "r2scan_gap_at_one_k_point_ev": 0.482}, "mean_of_all_stacks": {"electron_barrier_ev": null, "hole_barrier_ev": null, "percent_with_a_gap": 25.0}, "partly_crystallised": false, "strongest_bragg_peak_of_the_cations": 0.406, "closest_pair_across_without_hydrogen": {"atoms": "S–O", "angstrom": 3.06}, "hydrogens_on_no_anion": 0, "quench_ps": 15.3, "structure_from_learned_potential": {"lattice_angstrom": [[11.0, 0.0, 0.0], [-5.5, 9.526, 0.0], [0.0, 0.0, 26.101]], "sites_fractional": [["Mo", 0.1817, 0.6862, 0.0496], ["S", 0.8484, 0.3526, 0.9898], ["S", 0.8487, 0.3519, 0.1089], ["Mo", 0.3489, 0.0186, 0.05], ["S", 0.0149, 0.685, 0.9898], ["S", 0.0144, 0.6847, 0.1091], ["Mo", 0.1822, 0.1839, 0.0497], ["S", 0.8484, 0.8518, 0.9903], ["S", 0.849, 0.852, 0.1094], ["Mo", 0.3496, 0.5179, 0.05], ["S", 0.0155, 0.1832, 0.9904], ["S", 0.0157, 0.1855, 0.1094], ["Mo", 0.5165, 0.8526, 0.0505], ["S", 0.1825, 0.5182, 0.9904], ["S", 0.1799, 0.5181, 0.1081], ["Mo", 0.5172, 0.353, 0.0493], ["S", 0.1824, 0.0183, 0.9901], ["S", 0.1819, 0.018, 0.1096], ["Mo", 0.6818, 0.6851, 0.0501], ["S", 0.3497, 0.3516, 0.9902], ["S", 0.3501, 0.3502, 0.1088], ["Mo", 0.8484, 0.0182, 0.05], ["S", 0.5147, 0.6859, 0.9912], ["S", 0.515, 0.685, 0.1101], ["Mo", 0.6836, 0.185, 0.0494], ["S", 0.3506, 0.8532, 0.9913], ["S", 0.349, 0.8523, 0.1095], ["Mo", 0.8484, 0.5182, 0.0495], ["S", 0.5168, 0.1863, 0.9906], ["S", 0.5179, 0.1867, 0.1079], ["Mo", 0.0153, 0.8515, 0.0496], ["S", 0.6825, 0.5194, 0.9898], ["S", 0.6826, 0.5186, 0.1092], ["Mo", 0.0134, 0.3497, 0.0492], ["S", 0.6823, 0.0175, 0.9903], ["S", 0.6828, 0.0196, 0.1096], ["Hf", 0.2013, 0.4589, 0.7453], ["Hf", 0.7504, 0.6397, 0.2998], ["O", 0.8571, 0.1634, 0.2598], ["Sr", 0.3107, 0.458, 0.6179], ["O", 0.6174, 0.6235, 0.6512], ["O", 0.3833, 0.4752, 0.313], ["O", 0.1137, 0.4749, 0.5834], ["O", 0.4231, 0.0814, 0.8769], ["O", 0.2632, 0.7519, 0.8762], ["O", 0.464, 0.7182, 0.594], ["O", 0.6372, 0.7121, 0.7604], ["Hf", 0.111, 0.1074, 0.8284], ["O", 0.0803, 0.3123, 0.6765], ["Sr", 0.4418, 0.423, 0.85], ["Hf", 0.3822, 0.8555, 0.3695], ["O", 0.2518, 0.9342, 0.3763], ["O", 0.2641, 0.6835, 0.3268], ["O", 0.8349, 0.3105, 0.6001], ["O", 0.3989, 0.0117, 0.5583], ["Sr", 0.908, 0.9833, 0.4913], ["Hf", 0.2584, 0.9228, 0.8387], ["Sr", 0.0063, 0.0957, 0.6216], ["O", 0.6797, 0.5729, 0.5457], ["O", 0.9572, 0.7469, 0.2956], ["O", 0.5019, 0.2317, 0.6558], ["O", 0.3683, 0.4668, 0.703], ["Hf", 0.3204, 0.5482, 0.3702], ["O", 0.9905, 0.6193, 0.6409], ["O", 0.2833, 0.2244, 0.5884], ["Sr", 0.2443, 0.9497, 0.273], ["Sr", 0.2737, 0.2128, 0.7152], ["Sr", 0.2557, 0.3295, 0.4987], ["Sr", 0.6386, 0.0737, 0.6133], ["O", 0.0938, 0.4156, 0.4721], ["Sr", 0.3618, 0.2601, 0.3769], ["Hf", 0.342, 0.0898, 0.6161], ["O", 0.0439, 0.4726, 0.7817], ["Sr", 0.7044, 0.4423, 0.6259], ["Sr", 0.9791, 0.2207, 0.408], ["O", 0.2053, 0.2669, 0.8763], ["O", 0.9849, 0.5997, 0.402], ["O", 0.4858, 0.3536, 0.7681], ["Sr", 0.4429, 0.3547, 0.2407], ["O", 0.9181, 0.4986, 0.5067], ["Sr", 0.1834, 0.8042, 0.7126], ["Sr", 0.6288, 0.7249, 0.4282], ["O", 0.6478, 0.0716, 0.7959], ["O", 0.9174, 0.2504, 0.8765], ["O", 0.7882, 0.1932, 0.4856], ["O", 0.0901, 0.9255, 0.8661], ["O", 0.1875, 0.7469, 0.5153], ["Sr", 0.1364, 0.4611, 0.8674], ["Sr", 0.7163, 0.9487, 0.3225], ["Sr", 0.5107, 0.1283, 0.7441], ["O", 0.4551, 0.1376, 0.2253], ["Hf", 0.6519, 0.1637, 0.4304], ["O", 0.0113, 0.1947, 0.5422], ["Sr", 0.8653, 0.1457, 0.7516], ["O", 0.8427, 0.3541, 0.7066], ["Sr", 0.9964, 0.8519, 0.384], ["O", 0.5069, 0.7552, 0.3635], ["O", 0.7582, 0.1951, 0.368], ["Sr", 0.1286, 0.288, 0.2764], ["O", 0.9168, 0.9904, 0.8042], ["O", 0.3455, 0.8763, 0.7816], ["Hf", 0.0989, 0.6, 0.4592], ["O", 0.4108, 0.9439, 0.663], ["Sr", 0.252, 0.9832, 0.4722], ["O", 0.2517, 0.1691, 0.2929], ["O", 0.4947, 0.973, 0.3109], ["Sr", 0.7571, 0.5189, 0.4492], ["O", 0.3342, 0.5515, 0.8032], ["Hf", 0.998, 0.4371, 0.6517], ["O", 0.2965, 0.6863, 0.4297], ["O", 0.1611, 0.9877, 0.6585], ["Sr", 0.4174, 0.6897, 0.2558], ["O", 0.1711, 0.1465, 0.4423], ["O", 0.6602, 0.8276, 0.5141], ["Sr", 0.2509, 0.7371, 0.6031], ["Sr", 0.5107, 0.8055, 0.8229], ["O", 0.1169, 0.4036, 0.3521], ["Sr", 0.9569, 0.7076, 0.5539], ["O", 0.8624, 0.8488, 0.5943], ["Sr", 0.8637, 0.7914, 0.6919], ["O", 0.2076, 0.7209, 0.2308], ["O", 0.205, 0.5939, 0.6869], ["O", 0.9795, 0.7164, 0.7665], ["O", 0.1351, 0.2579, 0.7726], ["Hf", 0.8781, 0.5053, 0.7632], ["Hf", 0.9492, 0.3377, 0.5332], ["Hf", 0.6607, 0.7239, 0.5779], ["O", 0.6674, 0.7431, 0.2685], ["O", 0.7675, 0.449, 0.825], ["Sr", 0.521, 0.7923, 0.689], ["O", 0.4909, 0.9736, 0.4354], ["O", 0.7412, 0.6425, 0.3747], ["O", 0.754, 0.9858, 0.669], ["Sr", 0.0268, 0.5672, 0.3127], ["O", 0.9868, 0.8221, 0.476], ["O", 0.7471, 0.5362, 0.7134], ["O", 0.5684, 0.2823, 0.4298], ["Sr", 0.44, 0.8206, 0.5056], ["Sr", 0.8462, 0.7592, 0.8347], ["Hf", 0.5663, 0.5297, 0.7274], ["O", 0.2479, 0.0656, 0.7876], ["O", 0.2907, 0.4533, 0.2136], ["O", 0.6791, 0.4415, 0.2784], ["Sr", 0.6603, 0.21, 0.2833], ["O", 0.6086, 0.6768, 0.8749], ["Sr", 0.6953, 0.2251, 0.8664], ["O", 0.842, 0.9607, 0.3994], ["O", 0.3975, 0.4804, 0.4264], ["H", 0.4701, 0.1119, 0.1918], ["H", 0.8485, 0.1306, 0.2251], ["H", 0.2585, 0.4571, 0.1799], ["H", 0.1733, 0.708, 0.1962], ["H", 0.9365, 0.1908, 0.8977], ["H", 0.396, 0.1009, 0.9097], ["H", 0.6154, 0.6901, 0.9114], ["H", 0.2639, 0.7613, 0.9129]]}, "structure_after_r2scan": {"lattice_angstrom": [[11.0, 0.0, 0.0], [-5.5, 9.526, 0.0], [0.0, 0.0, 26.101]], "sites_fractional": [["Mo", 0.2239, 0.7344, 0.0483], ["S", 0.8914, 0.4015, 0.9879], ["S", 0.8906, 0.3997, 0.1079], ["Mo", 0.3908, 0.0671, 0.0478], ["S", 0.0574, 0.7342, 0.9882], ["S", 0.0574, 0.7347, 0.108], ["Mo", 0.2244, 0.2334, 0.0478], ["S", 0.8902, 0.9, 0.988], ["S", 0.8916, 0.9011, 0.1081], ["Mo", 0.3915, 0.5662, 0.0484], ["S", 0.0578, 0.2325, 0.988], ["S", 0.0576, 0.233, 0.108], ["Mo", 0.5568, 0.9006, 0.0493], ["S", 0.2247, 0.5664, 0.9886], ["S", 0.2235, 0.5666, 0.1072], ["Mo", 0.5589, 0.4012, 0.047], ["S", 0.2237, 0.0673, 0.9876], ["S", 0.2246, 0.0672, 0.1079], ["Mo", 0.7245, 0.7341, 0.0487], ["S", 0.3908, 0.4004, 0.9875], ["S", 0.393, 0.3992, 0.1074], ["Mo", 0.8909, 0.0671, 0.048], ["S", 0.5575, 0.7352, 0.9898], ["S", 0.5568, 0.7329, 0.109], ["Mo", 0.7249, 0.234, 0.0474], ["S", 0.3914, 0.9001, 0.9886], ["S", 0.3894, 0.9008, 0.1086], ["Mo", 0.8914, 0.5674, 0.0483], ["S", 0.5578, 0.2334, 0.9873], ["S", 0.5587, 0.235, 0.1068], ["Mo", 0.0577, 0.901, 0.0478], ["S", 0.7263, 0.5693, 0.988], ["S", 0.724, 0.5663, 0.1081], ["Mo", 0.0564, 0.3986, 0.0478], ["S", 0.7225, 0.065, 0.9885], ["S", 0.725, 0.0687, 0.1083], ["Hf", 0.1919, 0.4435, 0.7487], ["Hf", 0.733, 0.6172, 0.301], ["O", 0.8402, 0.1443, 0.2573], ["Sr", 0.3215, 0.4521, 0.6212], ["O", 0.6096, 0.6061, 0.654], ["O", 0.3584, 0.4545, 0.312], ["O", 0.1141, 0.4518, 0.5855], ["O", 0.3933, 0.0271, 0.8693], ["O", 0.2215, 0.7147, 0.8765], ["O", 0.4608, 0.7092, 0.5971], ["O", 0.6124, 0.7012, 0.7636], ["Hf", 0.096, 0.0792, 0.8255], ["O", 0.0716, 0.2959, 0.6813], ["Sr", 0.4061, 0.4013, 0.8467], ["Hf", 0.3635, 0.8382, 0.3681], ["O", 0.2388, 0.9215, 0.3766], ["O", 0.2322, 0.6629, 0.3264], ["O", 0.8329, 0.2941, 0.6025], ["O", 0.4085, 0.0175, 0.5562], ["Sr", 0.8903, 0.9612, 0.4909], ["Hf", 0.2103, 0.8662, 0.8279], ["Sr", 0.0186, 0.1011, 0.6169], ["O", 0.6845, 0.5653, 0.5514], ["O", 0.9392, 0.7135, 0.2967], ["O", 0.498, 0.2229, 0.6574], ["O", 0.3648, 0.4613, 0.7085], ["Hf", 0.2988, 0.5308, 0.3694], ["O", 0.9944, 0.6077, 0.6385], ["O", 0.2791, 0.2194, 0.588], ["Sr", 0.2263, 0.928, 0.2733], ["Sr", 0.2711, 0.2044, 0.7147], ["Sr", 0.2438, 0.3205, 0.4987], ["Sr", 0.6309, 0.0634, 0.6175], ["O", 0.0866, 0.4115, 0.4735], ["Sr", 0.3497, 0.2514, 0.3752], ["Hf", 0.3423, 0.0837, 0.6149], ["O", 0.018, 0.4257, 0.7848], ["Sr", 0.7152, 0.4424, 0.6345], ["Sr", 0.967, 0.2043, 0.412], ["O", 0.1708, 0.2322, 0.8787], ["O", 0.9697, 0.5864, 0.4087], ["O", 0.4879, 0.345, 0.7685], ["Sr", 0.4201, 0.3331, 0.2398], ["O", 0.9209, 0.5006, 0.5142], ["Sr", 0.1595, 0.7942, 0.7053], ["Sr", 0.6066, 0.7069, 0.4247], ["O", 0.6396, 0.0598, 0.7982], ["O", 0.8845, 0.2277, 0.8934], ["O", 0.7796, 0.2002, 0.4818], ["O", 0.0691, 0.9054, 0.8658], ["O", 0.1908, 0.748, 0.5175], ["Sr", 0.1056, 0.4367, 0.8705], ["Sr", 0.7023, 0.9349, 0.3219], ["Sr", 0.4879, 0.1008, 0.7475], ["O", 0.4386, 0.1232, 0.2187], ["Hf", 0.6428, 0.1589, 0.4258], ["O", 0.9943, 0.1781, 0.5366], ["Sr", 0.8556, 0.1429, 0.7515], ["O", 0.837, 0.3619, 0.7061], ["Sr", 0.981, 0.8309, 0.3847], ["O", 0.4838, 0.7333, 0.3577], ["O", 0.7528, 0.1949, 0.3637], ["Sr", 0.1091, 0.2684, 0.2771], ["O", 0.9107, 0.9659, 0.7916], ["O", 0.3337, 0.8469, 0.7758], ["Hf", 0.0941, 0.5966, 0.4638], ["O", 0.3914, 0.9325, 0.6604], ["Sr", 0.2454, 0.9801, 0.4712], ["O", 0.2346, 0.1498, 0.2906], ["O", 0.4744, 0.9522, 0.3077], ["Sr", 0.7458, 0.5059, 0.4575], ["O", 0.3095, 0.537, 0.81], ["Hf", 0.998, 0.4251, 0.6526], ["O", 0.2878, 0.6783, 0.4296], ["O", 0.1555, 0.9854, 0.6544], ["Sr", 0.4049, 0.677, 0.2584], ["O", 0.159, 0.1371, 0.4409], ["O", 0.645, 0.7992, 0.513], ["Sr", 0.2451, 0.7168, 0.6019], ["Sr", 0.4923, 0.791, 0.8275], ["O", 0.0966, 0.3809, 0.3538], ["Sr", 0.9577, 0.7133, 0.5589], ["O", 0.8487, 0.8515, 0.597], ["Sr", 0.8343, 0.8249, 0.6991], ["O", 0.2506, 0.758, 0.2148], ["O", 0.1946, 0.5799, 0.6913], ["O", 0.0206, 0.7115, 0.7832], ["O", 0.1426, 0.2477, 0.7761], ["Hf", 0.8839, 0.5008, 0.7682], ["Hf", 0.9397, 0.3284, 0.5336], ["Hf", 0.6521, 0.7118, 0.5801], ["O", 0.6576, 0.7274, 0.2694], ["O", 0.7735, 0.4444, 0.8295], ["Sr", 0.4859, 0.7766, 0.6961], ["O", 0.4909, 0.9632, 0.4299], ["O", 0.7258, 0.6205, 0.3763], ["O", 0.7276, 0.9702, 0.6789], ["Sr", 0.9852, 0.5204, 0.3257], ["O", 0.9859, 0.8155, 0.4777], ["O", 0.7721, 0.5741, 0.7258], ["O", 0.5549, 0.2724, 0.4281], ["Sr", 0.4428, 0.828, 0.5051], ["Sr", 0.8267, 0.7329, 0.8327], ["Hf", 0.5676, 0.5259, 0.7297], ["O", 0.2283, 0.0356, 0.7831], ["O", 0.268, 0.4349, 0.2113], ["O", 0.652, 0.4183, 0.2789], ["Sr", 0.6396, 0.1894, 0.2788], ["O", 0.591, 0.6476, 0.8753], ["Sr", 0.6707, 0.208, 0.866], ["O", 0.8245, 0.9425, 0.3994], ["O", 0.3795, 0.4661, 0.4247], ["H", 0.4317, 0.0514, 0.1955], ["H", 0.8336, 0.1092, 0.2229], ["H", 0.2297, 0.4501, 0.1803], ["H", 0.1762, 0.6923, 0.1934], ["H", 0.9201, 0.164, 0.8965], ["H", 0.3544, 0.052, 0.898], ["H", 0.6001, 0.6537, 0.912], ["H", 0.2255, 0.7434, 0.9116]]}, "definitions": "The barrier for holes is the channel's valence edge less the insulator's, and that for electrons is the insulator's conduction edge less the channel's. By our own rule, the glass's valence edge passes over one filled level for every 20 anions, which in oxides usually puts it 0.2 to 0.7 eV under the highest, and with nitrogen can put it further. Its conduction edge passes over up to as many empty levels that are spread over fewer than ten atoms.", "notes_on_the_results": {"why_null": "Most of this design's stacks have no gap, so charge can cross their interfaces and pin the line-up. The mean barriers are left null, as are those of each stack with no gap."}, "run_times": ["r²SCAN and HSE06 on the channel in our DFT code, 2 runs (3 to 12 atoms): 8 to 30 s each on 16 vCPUs (AMD EPYC, Intel Xeon).", "melt, quench and vibrations of the glass with PET-MAD, 6 runs (99 atoms): 1,727 to 2,499 s each on 4 vCPUs (AMD EPYC).", "r²SCAN relaxation of the glass in our DFT code, 6 runs (99 atoms): 224 to 1,028 s each on 16 vCPUs (AMD EPYC, Intel Xeon).", "levels of the glass in our DFT code, once with HSE06 and twice with dielectric-dependent PBE0, 6 runs (99 atoms): 492 to 1,170 s each on 16 vCPUs (AMD EPYC, Intel Xeon).", "melt and quench of the film with PET-MAD, 16 runs (120 atoms): 1,386 to 1,909 s each on 4 vCPUs (AMD EPYC).", "relaxation of the sheet on the film with PET-MAD and D3, 16 runs (156 atoms): 379 to 689 s each on 4 vCPUs (AMD EPYC).", "r²SCAN+rVV10 relaxation of the stack in our DFT code, 16 runs (156 atoms): 99 to 565 s each on 16 vCPUs (AMD EPYC, Intel Xeon)."]}